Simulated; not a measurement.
{"material": "amorphous SiO₂/largely crystalline HfO₂ with an oxide layer of 50% Hg and 50% La", "family": "dipole layers between amorphous silica and largely crystalline hafnia", "design": {"dopant": "La", "codopant": "Hg", "share": 50}, "added_cations_1e14_per_cm2": {"Hg": 3.63, "La": 3.63}, "method": "Learned potentials made this structure. NEP89 quenched the two films, and PET-MAD relaxed them, and then, with every mass set to 25 u, melted the middle of the stack at 5000 K, held it at 3200 K for 4.5 ps, cooled it to 1400 K in 9 ps and then to 100 K, and relaxed it. r²SCAN at 500 eV (PAW, Γ point, dipole correction) then relaxed it for up to 12 steps, towards 0.12 eV/Å. Atoms tagged 0 stayed where the potentials put them, and those tagged 2 moved as one body. The undoped stacks' and crystalline oxides' values were calculated beforehand in the DFT code, with the same PAW files. A threshold shift is the vacuum step of a blank, which is the same stack with a layer of HfO₂, less this stack's.", "check_against_measurements": "This method missed its check: for six elements, differences between mean shifts were 0.32 V off, where 0.25 was allowed and predicting no change gives 0.44. That supports a large change's direction, and not its size. The other quantities are unchecked. No measured shift was compared for Hg.", "limits": "There is no silicon channel, gate metal or fixed charge, and the layer was put at the interface by hand. The potentials have no explicit long-range electrostatics. PET-MAD's energies favour large dipoles more than r²SCAN's do, so it probably exaggerates differences between layers. The slab's free faces can set its gap. The melt's height is fixed by an assumed volume for each oxide, which the added thickness mostly repeats.", "note": "This is one small glass. Its step scatters from glass to glass by 0.6 to 1.2 V, depending on the layer, so only the mean of many is a prediction. A state's shares are as the DFT code divides it among the atoms, and another division would give other shares.", "zero_of_the_shifts": "The blank only adds HfO₂ to HfO₂, which should shift nothing, yet its vacuum step lies 0.26 ± 0.05 V from that of the stack with no layer, for an unknown cause. So the zero of these shifts is unsure by about that much, and those from the blank were mostly more negative than the measured ones.", "r2SCAN": {"vacuum_step_hafnia_less_silica_eV": -1.15, "slab_gap_eV": 0.983, "highest_filled_state_shares": {"Si": 0.0, "O": 0.91, "Hf": 0.02, "Hg": 0.0, "La": 0.06}, "lowest_empty_state_shares": {"Si": 0.02, "O": 0.46, "Hf": 0.02, "Hg": 0.49, "La": 0.01}, "threshold_shift_V": -0.324, "largest_force_left_eV_per_angstrom": 1.848, "dopants": {"Hg": {"effective_coordination_number": 2.53, "oxygen_bond_angstrom": 2.098, "share_of_its_oxygens_on_Si": 0.82, "share_of_its_oxygens_on_Hf": 0.27}, "La": {"effective_coordination_number": 4.93, "oxygen_bond_angstrom": 2.4, "share_of_its_oxygens_on_Si": 0.43, "share_of_its_oxygens_on_Hf": 0.57}}, "Si_O_Si_bridges": 40, "oxygens_on_one_Si": 16, "O_O_bonds": 0}, "structure_from_the_learned_potentials": {"cell_angstrom": [10.5, 10.5, 29.0], "elements": "Si Si O O O O O Si O O Si O O O Si O O O Si O O Si Si O O O O Si O O O O Si O Si O Si O Si O O O O O Si O Si Si Si O O Si Si O O O O O O Si O O O O O Si O Si Si O Si O O O O Hf O Hf Hf Hf O O O O O O Hf Hf Hf O O O Hf Hf Hf O O O O O Hf O O O O Hf Hf O O Hf O Hf O O O Hf Hf O O O Hf Hf O O Hf O Hf Hf O Hf O Hf O O O O O O O O O O O O Hg O O La O O O O O La Hg Hg O O Hg La La O", "tags": "000111010100000011001001000110110001111011011111100000000101101100010110222122122112112112122112112122221111222212121212121111222122111111112222111111111111111111", "positions_angstrom": [[7.484, 8.54, 6.15], [7.099, 0.85, 6.138], [1.597, 6.34, 5.807], [5.642, 0.262, 12.04], [2.182, 3.94, 15.97], [9.042, 10.286, 12.048], [4.735, 9.194, 8.816], [2.096, 9.4, 11.604], [6.748, 2.186, 5.272], [9.932, 1.993, 11.161], [2.865, 2.581, 6.274], [6.34, 3.605, 7.382], [8.898, 7.745, 6.196], [1.711, 3.65, 5.838], [1.023, 4.974, 6.449], [5.766, 0.5, 7.038], [3.809, 2.131, 15.56], [5.542, 7.121, 15.028], [5.43, 6.338, 5.913], [4.28, 2.982, 5.634], [6.637, 2.431, 11.029], [6.027, 9.98, 8.288], [9.657, 0.68, 7.968], [10.136, 4.489, 9.892], [5.428, 6.012, 7.528], [2.886, 7.628, 7.764], [1.308, 4.886, 8.051], [3.398, 3.621, 14.913], [1.407, 6.34, 10.336], [9.919, 5.189, 6.257], [6.528, 0.323, 9.558], [0.677, 8.318, 14.974], [6.574, 5.019, 8.165], [10.076, 2.051, 8.763], [5.82, 3.424, 5.841], [1.716, 2.761, 10.146], [5.704, 1.173, 10.678], [5.174, 10.063, 14.564], [0.568, 7.501, 13.597], [6.456, 7.503, 5.483], [4.213, 1.573, 10.09], [5.12, 5.696, 12.807], [7.07, 8.876, 7.698], [1.657, 8.092, 12.485], [8.463, 8.829, 12.45], [6.561, 4.92, 9.755], [5.657, 5.644, 14.39], [6.304, 0.025, 13.5], [9.92, 0.369, 10.843], [3.097, 2.569, 7.874], [2.08, 8.963, 5.678], [1.762, 10.338, 6.508], [2.645, 7.499, 6.159], [8.332, 1.097, 7.158], [2.472, 10.2, 7.952], [7.482, 9.965, 5.338], [10.321, 6.966, 8.208], [2.782, 8.789, 10.253], [4.007, 6.961, 5.47], [0.534, 5.75, 9.188], [7.102, 1.27, 14.159], [2.395, 1.121, 5.754], [9.452, 10.308, 9.342], [3.798, 4.181, 10.154], [0.201, 0.15, 6.838], [9.241, 6.435, 7.086], [7.943, 5.784, 7.778], [0.11, 2.918, 9.984], [3.154, 8.936, 8.686], [0.896, 10.289, 11.024], [3.248, 2.814, 9.523], [5.884, 4.93, 5.185], [5.389, 4.145, 21.798], [5.391, 7.646, 21.792], [7.917, 0.652, 21.992], [10.247, 7.983, 19.652], [7.914, 7.65, 21.989], [4.133, 0.646, 23.375], [6.107, 0.443, 18.989], [9.382, 4.148, 23.387], [2.663, 7.642, 21.982], [7.747, 8.357, 11.097], [6.74, 9.382, 20.136], [0.142, 0.658, 21.794], [3.331, 3.83, 18.691], [4.183, 6.275, 19.709], [4.134, 4.144, 23.381], [3.207, 0.419, 14.482], [2.668, 2.429, 17.478], [5.422, 2.398, 23.755], [4.604, 4.657, 15.156], [0.138, 4.146, 21.804], [9.383, 7.649, 23.376], [5.824, 7.588, 19.659], [0.005, 0.965, 19.054], [2.983, 2.392, 23.81], [1.663, 9.288, 20.218], [5.904, 9.915, 17.31], [0.174, 9.4, 23.738], [0.962, 5.939, 13.622], [1.551, 9.396, 22.271], [0.14, 7.644, 21.794], [2.667, 0.649, 21.985], [2.984, 9.394, 23.796], [8.578, 8.195, 16.318], [3.008, 0.333, 19.834], [5.036, 4.406, 19.606], [2.014, 0.375, 18.088], [8.233, 5.904, 23.809], [9.386, 0.65, 23.379], [5.393, 0.656, 21.796], [1.547, 2.396, 22.284], [2.945, 10.322, 12.605], [5.422, 9.397, 23.743], [4.173, 9.085, 19.546], [6.799, 5.898, 22.281], [1.126, 9.563, 16.454], [7.914, 4.149, 22.001], [7.497, 1.331, 17.827], [2.984, 5.899, 23.807], [2.73, 7.604, 19.116], [6.801, 9.4, 22.279], [0.777, 2.633, 17.786], [9.235, 6.49, 18.993], [4.854, 8.417, 16.368], [6.459, 2.496, 20.083], [4.131, 7.643, 23.371], [1.546, 5.893, 22.283], [8.235, 9.399, 23.807], [7.774, 3.103, 18.561], [0.173, 5.9, 23.755], [6.798, 2.4, 22.286], [1.409, 0.662, 15.184], [9.504, 9.787, 19.586], [3.458, 7.423, 17.333], [1.679, 1.921, 20.146], [6.224, 4.314, 18.064], [4.331, 1.352, 18.743], [6.638, 5.84, 20.222], [6.103, 7.381, 17.751], [8.235, 2.398, 23.815], [5.422, 5.897, 23.747], [0.174, 2.396, 23.758], [2.663, 4.145, 21.998], [0.265, 3.828, 14.874], [2.94, 3.509, 13.386], [9.553, 7.786, 13.003], [2.678, 5.432, 11.948], [3.148, 9.493, 15.88], [1.405, 6.307, 20.069], [0.977, 8.14, 18.041], [7.358, 9.24, 13.577], [7.154, 5.086, 14.583], [8.081, 10.214, 16.082], [8.436, 2.978, 14.219], [7.185, 6.624, 10.523], [9.37, 2.506, 19.669], [10.089, 0.189, 17.17], [5.745, 3.962, 11.909], [7.888, 6.189, 16.805], [0.245, 4.46, 19.131], [9.018, 4.224, 17.503]]}, "structure_after_r2SCAN": {"cell_angstrom": [10.5, 10.5, 29.0], "elements": "Si Si O O O O O Si O O Si O O O Si O O O Si O O Si Si O O O O Si O O O O Si O Si O Si O Si O O O O O Si O Si Si Si O O Si Si O O O O O O Si O O O O O Si O Si Si O Si O O O O Hf O Hf Hf Hf O O O O O O Hf Hf Hf O O O Hf Hf Hf O O O O O Hf O O O O Hf Hf O O Hf O Hf O O O Hf Hf O O O Hf Hf O O Hf O Hf Hf O Hf O Hf O O O O O O O O O O O O Hg O O La O O O O O La Hg Hg O O Hg La La O", "tags": "000111010100000011001001000110110001111011011111100000000101101100010110222122122112112112122112112122221111222212121212121111222122111111112222111111111111111111", "positions_angstrom": [[7.484, 8.54, 6.15], [7.099, 0.85, 6.138], [1.597, 6.34, 5.807], [5.55, 0.347, 12.04], [1.869, 3.955, 15.669], [8.731, 10.312, 11.93], [4.735, 9.194, 8.816], [1.903, 9.218, 11.574], [6.748, 2.186, 5.272], [9.87, 1.954, 11.16], [2.865, 2.581, 6.274], [6.34, 3.605, 7.382], [8.898, 7.745, 6.196], [1.711, 3.65, 5.838], [1.023, 4.974, 6.449], [5.766, 0.5, 7.038], [3.552, 2.135, 15.755], [5.083, 7.192, 14.852], [5.43, 6.338, 5.913], [4.28, 2.982, 5.634], [6.566, 2.484, 11.043], [6.027, 9.98, 8.288], [9.657, 0.68, 7.968], [10.173, 4.476, 9.951], [5.428, 6.012, 7.528], [2.886, 7.628, 7.764], [1.308, 4.886, 8.051], [3.204, 3.474, 14.872], [1.43, 6.332, 10.288], [9.919, 5.189, 6.257], [6.509, 0.362, 9.551], [0.254, 8.372, 14.711], [6.574, 5.019, 8.165], [10.076, 2.051, 8.763], [5.82, 3.424, 5.841], [1.684, 2.741, 10.206], [5.668, 1.2, 10.657], [4.866, 10.144, 14.501], [0.182, 7.416, 13.428], [6.456, 7.503, 5.483], [4.181, 1.59, 10.072], [4.635, 5.686, 12.621], [7.07, 8.876, 7.698], [1.402, 7.887, 12.4], [8.121, 8.902, 12.416], [6.584, 4.899, 9.749], [5.201, 5.758, 14.169], [6.061, 0.102, 13.537], [9.778, 0.332, 10.836], [3.097, 2.569, 7.874], [2.08, 8.963, 5.678], [1.762, 10.338, 6.508], [2.645, 7.499, 6.159], [8.332, 1.097, 7.158], [2.472, 10.2, 7.952], [7.482, 9.965, 5.338], [10.321, 6.966, 8.208], [2.662, 8.766, 10.209], [4.007, 6.961, 5.47], [0.515, 5.742, 9.169], [6.819, 1.33, 14.335], [2.395, 1.121, 5.754], [9.396, 10.294, 9.308], [3.693, 4.191, 10.113], [0.201, 0.15, 6.838], [9.241, 6.435, 7.086], [7.943, 5.784, 7.778], [0.068, 2.883, 10.01], [3.154, 8.936, 8.686], [0.684, 10.149, 11.102], [3.2, 2.79, 9.502], [5.884, 4.93, 5.185], [4.744, 4.312, 21.491], [4.746, 7.813, 21.484], [7.271, 0.819, 21.685], [9.672, 8.07, 19.256], [7.268, 7.817, 21.682], [3.487, 0.812, 23.068], [5.453, 0.672, 18.874], [8.737, 4.315, 23.08], [2.017, 7.81, 21.675], [7.092, 8.444, 11.274], [6.132, 9.545, 19.865], [-0.503, 0.826, 21.487], [2.762, 4.041, 18.475], [3.605, 6.434, 19.393], [3.489, 4.311, 23.074], [2.832, 0.664, 14.211], [2.202, 2.534, 17.354], [4.777, 2.565, 23.448], [4.348, 4.598, 14.95], [-0.507, 4.313, 21.497], [8.737, 7.816, 23.069], [5.2, 7.785, 19.367], [-0.596, 1.047, 18.663], [2.338, 2.558, 23.503], [0.956, 9.442, 19.896], [5.127, 10.116, 17.236], [-0.471, 9.567, 23.431], [0.386, 5.794, 13.564], [0.906, 9.563, 21.964], [-0.505, 7.812, 21.486], [2.021, 0.816, 21.678], [2.338, 9.561, 23.489], [8.469, 8.161, 16.432], [2.347, 0.439, 19.604], [4.494, 4.591, 19.323], [1.423, 0.518, 17.795], [7.588, 6.071, 23.502], [8.741, 0.817, 23.071], [4.748, 0.823, 21.489], [0.901, 2.563, 21.977], [2.797, 10.127, 12.535], [4.777, 9.564, 23.436], [3.515, 9.242, 19.345], [6.153, 6.065, 21.973], [0.638, 9.759, 16.094], [7.269, 4.316, 21.694], [6.871, 1.418, 17.631], [2.339, 6.066, 23.499], [2.152, 7.757, 18.806], [6.156, 9.567, 21.972], [0.246, 2.853, 17.366], [8.778, 6.376, 18.704], [4.286, 8.617, 16.129], [5.912, 2.703, 19.759], [3.486, 7.81, 23.063], [0.901, 6.06, 21.976], [7.59, 9.566, 23.5], [7.218, 3.208, 18.196], [-0.472, 6.068, 23.448], [6.153, 2.567, 21.979], [1.003, 0.866, 14.78], [8.868, 9.857, 19.103], [2.965, 7.568, 17.058], [1.032, 2.098, 19.762], [5.719, 4.488, 17.766], [3.678, 1.572, 18.675], [6.045, 6.047, 19.892], [5.725, 7.696, 17.475], [7.589, 2.565, 23.507], [4.777, 6.064, 23.44], [-0.471, 2.562, 23.45], [2.018, 4.312, 21.691], [-0.362, 3.867, 15.352], [2.975, 2.877, 13.391], [9.208, 7.76, 12.734], [2.19, 5.07, 11.935], [2.659, 9.726, 15.631], [0.812, 6.484, 19.749], [0.458, 8.311, 17.712], [7.192, 9.381, 13.696], [6.818, 5.341, 14.282], [7.51, 10.032, 16.24], [7.352, 3.239, 14.456], [6.776, 6.753, 10.474], [8.812, 2.656, 19.258], [9.571, 0.438, 16.736], [5.461, 4.011, 11.716], [7.37, 6.341, 16.665], [-0.197, 4.523, 18.974], [8.438, 4.102, 16.75]]}, "run_times": ["melt and quench of 2 cells with the learned potential PET-MAD, 64 runs (162 atoms): 2,483 to 5,645 s each on 4 vCPUs (AMD EPYC, Intel Xeon).", "r²SCAN relaxation, 117 runs (162 atoms): 129 to 1,489 s each on 16 vCPUs (AMD EPYC, Intel Xeon).", "HSE06 single point, 3 runs (162 atoms): 426 to 849 s each on 16 vCPUs (AMD EPYC, Intel Xeon)."]}